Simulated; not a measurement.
{"formula": "CaLaGaO4", "space_group": "Pnma", "property": "Raman spectrum", "method": {"name": "harmonic modes at Γ, from force constants, Born charges and Raman tensors by perturbation theory in r²SCAN, with Placzek's formula for a powder's areas at 532 nm and 300 K, off resonance", "program": "The DFT code, with our own scripts for the modes, their symmetries and their areas", "known_error": "In our tests on 40 insulators, half of 110 measured Raman lines were met within 1.4%, and nine in ten within 7%; the line of largest area was the one that is measured strongest in 8 of 10 crystals (whose spectra we took from memory), and no efficiency was set against a measured one."}, "notes": ["Strongest means of largest area. Widths aren't calculated, and a narrow line may stand taller.", "Only a few kinds of bond are examined in naming a mode's motion, so it may also stretch others.", "The remaining notes are on the crystal's structure and ground state.", "A measured crystal that otherwise matches it is reported with a distortion to a lower symmetry, which the calculated one lacks.", "The gap in r²SCAN is typically 20 to 30% too narrow, by our tests."], "caution": "Some of these results are doubtful; see the notes after them.", "values": {"lines_allowed_by_symmetry": 36, "strongest_line_cm-1": 660, "strongest_line_percent_of_area": 12, "strongest_line_efficiency_1e-9_per_cm_per_sr": 34, "total_efficiency_1e-9_per_cm_per_sr": 280, "lines": [{"frequency_cm-1": 69, "symmetry": "B3g", "area_percent_of_strongest": 15, "kinetic_energy_and_motion": "La 80%"}, {"frequency_cm-1": 82, "symmetry": "Ag", "area_percent_of_strongest": 9, "kinetic_energy_and_motion": "La 86%"}, {"frequency_cm-1": 107, "symmetry": "Ag", "area_percent_of_strongest": 22, "kinetic_energy_and_motion": "La 63%, Ga 28%"}, {"frequency_cm-1": 108, "symmetry": "B2g", "area_percent_of_strongest": 6, "kinetic_energy_and_motion": "La 72%, Ga 21%"}, {"frequency_cm-1": 115, "symmetry": "B1g", "area_percent_of_strongest": 20, "kinetic_energy_and_motion": "La 54%, Ga 38%"}, {"frequency_cm-1": 139, "symmetry": "B2g", "area_percent_of_strongest": "<1", "kinetic_energy_and_motion": "La 64%, Ga 18%, O 18%"}, {"frequency_cm-1": 173, "symmetry": "B3g", "area_percent_of_strongest": "<1", "kinetic_energy_and_motion": "Ga 64%, O 18%, La 18%; shifts GaO₄ groups"}, {"frequency_cm-1": 178, "symmetry": "Ag", "area_percent_of_strongest": 10, "kinetic_energy_and_motion": "Ga 46%, La 36%, O 19%"}, {"frequency_cm-1": 184, "symmetry": "B1g", "area_percent_of_strongest": 2, "kinetic_energy_and_motion": "La 40%, Ga 38%, O 21%"}, {"frequency_cm-1": 186, "symmetry": "B2g", "area_percent_of_strongest": "<1", "kinetic_energy_and_motion": "Ga 55%, La 30%"}, {"frequency_cm-1": 188, "symmetry": "Ag", "area_percent_of_strongest": 22, "kinetic_energy_and_motion": "Ga 57%, O 31%; shifts GaO₄ groups"}, {"frequency_cm-1": 208, "symmetry": "B2g", "area_percent_of_strongest": 2, "kinetic_energy_and_motion": "Ga 55%, La 24%, O 20%; shifts GaO₄ groups"}, {"frequency_cm-1": 229, "symmetry": "B3g", "area_percent_of_strongest": 2, "kinetic_energy_and_motion": "O 97%; turns GaO₄ groups"}, {"frequency_cm-1": 252, "symmetry": "B1g", "area_percent_of_strongest": 1, "kinetic_energy_and_motion": "O 99%; turns GaO₄ groups"}, {"frequency_cm-1": 269, "symmetry": "Ag", "area_percent_of_strongest": 3, "kinetic_energy_and_motion": "O 99%; stretches La–O"}, {"frequency_cm-1": 276, "symmetry": "B2g", "area_percent_of_strongest": 79, "kinetic_energy_and_motion": "O 100%; turns GaO₄ groups"}, {"frequency_cm-1": 283, "symmetry": "B3g", "area_percent_of_strongest": 18, "kinetic_energy_and_motion": "O 100%; turns GaO₄ groups"}, {"frequency_cm-1": 297, "symmetry": "B1g", "area_percent_of_strongest": 22, "kinetic_energy_and_motion": "O 98%"}, {"frequency_cm-1": 324, "symmetry": "B3g", "area_percent_of_strongest": 36, "kinetic_energy_and_motion": "O 98%; bends GaO₄ groups"}, {"frequency_cm-1": 331, "symmetry": "B1g", "area_percent_of_strongest": 66, "kinetic_energy_and_motion": "O 98%; stretches La–O"}, {"frequency_cm-1": 332, "symmetry": "Ag", "area_percent_of_strongest": 64, "kinetic_energy_and_motion": "O 92%; bends GaO₄ groups"}, {"frequency_cm-1": 351, "symmetry": "B2g", "area_percent_of_strongest": 85, "kinetic_energy_and_motion": "O 98%; bends GaO₄ groups"}, {"frequency_cm-1": 368, "symmetry": "Ag", "area_percent_of_strongest": 28, "kinetic_energy_and_motion": "O 86%; bends GaO₄ groups"}, {"frequency_cm-1": 428, "symmetry": "B3g", "area_percent_of_strongest": 2, "kinetic_energy_and_motion": "O 90%; bends GaO₄ groups"}, {"frequency_cm-1": 433, "symmetry": "B1g", "area_percent_of_strongest": "<1", "kinetic_energy_and_motion": "O 90%; bends GaO₄ groups"}, {"frequency_cm-1": 437, "symmetry": "Ag", "area_percent_of_strongest": 50, "kinetic_energy_and_motion": "O 85%; bends GaO₄ groups"}, {"frequency_cm-1": 451, "symmetry": "B2g", "area_percent_of_strongest": "<1", "kinetic_energy_and_motion": "O 81%, Ga 16%; bends GaO₄ groups"}, {"frequency_cm-1": 475, "symmetry": "B2g", "area_percent_of_strongest": "<1", "kinetic_energy_and_motion": "O 88%; bends GaO₄ groups"}, {"frequency_cm-1": 514, "symmetry": "B1g", "area_percent_of_strongest": 18, "kinetic_energy_and_motion": "O 86%; stretches Ga–O antisymmetrically"}, {"frequency_cm-1": 516, "symmetry": "B3g", "area_percent_of_strongest": 15, "kinetic_energy_and_motion": "O 89%; stretches Ga–O antisymmetrically"}, {"frequency_cm-1": 519, "symmetry": "Ag", "area_percent_of_strongest": 94, "kinetic_energy_and_motion": "O 87%; stretches Ga–O antisymmetrically"}, {"frequency_cm-1": 519, "symmetry": "B2g", "area_percent_of_strongest": 4, "kinetic_energy_and_motion": "O 87%; stretches Ga–O antisymmetrically"}, {"frequency_cm-1": 631, "symmetry": "Ag", "area_percent_of_strongest": 34, "kinetic_energy_and_motion": "O 92%; stretches Ga–O"}, {"frequency_cm-1": 659, "symmetry": "B2g", "area_percent_of_strongest": "<1", "kinetic_energy_and_motion": "O 99%; stretches Ga–O symmetrically"}, {"frequency_cm-1": 660, "symmetry": "Ag", "area_percent_of_strongest": 100, "kinetic_energy_and_motion": "O 94%; stretches Ga–O"}, {"frequency_cm-1": 666, "symmetry": "B2g", "area_percent_of_strongest": 2, "kinetic_energy_and_motion": "O 88%; stretches Ga–O antisymmetrically"}], "optical_modes_by_where_symmetry_allows_them": {"Raman": "11Ag + 7B1g + 11B2g + 7B3g", "infrared": "13B1u + 9B2u + 13B3u", "neither Raman nor infrared": "10Au"}, "mean_electronic_permittivity": 3.49}, "structure": {"cell": {"a": 11.805, "b": 6.864, "c": 5.343}, "sites": [["Ca", "4a", 0, 0, 0], ["La", "4c", 0.2201, 0.25, 0.4874], ["Ga", "4c", 0.4107, 0.25, 0.9315], ["O", "4c", 0.0521, 0.25, 0.7263], ["O", "4c", 0.4098, 0.25, 0.271], ["O", "8d", 0.1611, 0.54, 0.2704]], "relaxed_in": "r²SCAN", "starting_structure": "a measured one from the Crystallography Open Database"}, "ground_state": {"method": "r²SCAN", "program": "dft", "energy_above_hull_meV_per_atom": 0, "magnetic_order": "none"}, "notes_on_the_results": {"notes": ["The line at 519 cm⁻¹ is 94% as strong as the strongest, so a small error could make them change places.", "In the vibration at 660 cm⁻¹, with the largest move of an atom taken as 0.1 Å, the first-order changes of length include +0.02 to +0.11 Å for Ga–O (1.81 to 1.88 Å long, and changing most at 1.81), −0.05 to 0.00 Å for Ca–O (2.34 to 2.40 Å long, and changing most at 2.36) and −0.04 to 0.00 Å for La–O (2.36 to 2.52 Å long, and changing most at 2.52).", "For the three strongest lines, the sites with at least 15% of the kinetic energy are: O2 (81%) in the Ag line at 660 cm⁻¹; O1 (52%) and O3 (34%) in the Ag line at 519 cm⁻¹; O1 (42%), O3 (41%) and O2 (15%) in the B2g line at 351 cm⁻¹. An element's sites are numbered in the structure's order.", "A separate calculation of its harmonic spectrum, by frozen waves, found no imaginary mode at its own wavevectors.", "The remaining notes are on the crystal's structure and ground state.", "The crystal's relaxation began in space group Pna2_1 with 28 atoms in the primitive cell, and ended within 0.03 Å of the higher symmetry of space group Pnma.", "Learned potentials relaxed some other structures of this formula and put them higher, and DFT didn't calculate them, so one may still be lower."]}, "run_times": {"this_property": ["r²SCAN DFPT Γ-point phonons, permittivity and Born charges with their ground state (28 atoms, 24 k-points, further k-points of its own for the field's response): 2.5 min on 16 vCPUs (AMD EPYC).", "r²SCAN DFPT Raman tensors and χ⁽²⁾ with their ground state (28 atoms, 18 k-points, 32-point k-mesh for the density and further k-points of its own for the field's response): 2.3 min on 16 vCPUs (Intel Xeon).", "Together these used 77 vCPU-minutes."]}}